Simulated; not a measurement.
{"formula": "CuMg30MnO32", "space_group": "P4/mmm", "property": "magnetic ordering temperature, exchange couplings and magnons", "method": {"name": "r²SCAN linear response, with a classical Monte Carlo", "program": "The DFT code and UppASD 6.0.2", "known_error": "On insulators it came within a fifth of the measured ordering temperature for 10 of 16 in our first test, but within a quarter for only 3 of 11 in a second, where it gave 0.5 to 5 times the measured one."}, "notes": ["These values belong to the calculated collinear order, which may well not be the real one, and another order would have others.", "The spins are turned slightly, with all the electrons free to relax, and the energy is mapped on E = −Σ J e·e over pairs of unit vectors, so a positive J favours parallel spins.", "The response is on a k-mesh of 54 points, with 652 empty bands and a smearing of 0.05 eV.", "The response leaves out the U with which the crystal was relaxed.", "The Curie–Weiss temperature is much rougher than an ordering temperature, and can have the wrong sign where couplings compete.", "A coupling's neighbours are the number of such pairs that an atom of its first site has, on average.", "For Cr, Mn, Fe and Ni, r²SCAN's couplings are about 1.1 to 1.7 times too strong (judging by Alaei et al., arXiv:2504.15764). Classical spins order too low, which partly hides that in the temperature.", "On Cu, r²SCAN's magnons are probably too high, as Sr₂CuO₂Cl₂'s are by over half.", "The remaining notes are on the crystal's structure and ground state.", "r²SCAN binds monovalent Cu in oxides too weakly against divalent Cu and the metal, by about 0.1 eV for each Cu atom in our test against measurement. So it makes Cu₂O unstable against CuO and Cu, though the real one is stable.", "r²SCAN+U can choose the wrong magnetic order, or give one to a crystal that really has none."], "caution": "Some of these results are doubtful; see the notes after them.", "structure": {"cell": {"a": 8.444, "c": 8.39}, "sites": [["Cu", "1a", 0, 0, 0], ["Mg", "1c", 0.5, 0.5, 0], ["Mg", "1d", 0.5, 0.5, 0.5], ["Mg", "2e", 0, 0.5, 0.5], ["Mg", "2f", 0, 0.5, 0], ["Mg", "4j", 0.2493, 0.2493, 0], ["Mg", "4k", 0.2509, 0.2509, 0.5], ["Mg", "8s", 0.2516, 0, 0.2473], ["Mg", "8t", 0.2501, 0.5, 0.2495], ["Mn", "1b", 0, 0, 0.5], ["O", "2g", 0, 0, 0.2436], ["O", "2h", 0.5, 0.5, 0.2503], ["O", "4i", 0, 0.5, 0.2507], ["O", "4l", 0.2578, 0, 0], ["O", "4m", 0.2539, 0, 0.5], ["O", "4n", 0.2509, 0.5, 0], ["O", "4o", 0.2505, 0.5, 0.5], ["O", "8r", 0.2494, 0.2494, 0.2502]], "relaxed_in": "r²SCAN+U (U = 1.7 eV on Mn)", "starting_structure": "a calculated one from the Materials Project"}, "values": {"curie_temperature_K": null, "mean_field_temperature_K": 375, "curie_weiss_temperature_K": -107, "model_keeps_the_order": true, "magnon_bandwidth_meV": 301, "mean_spins_with_what_they_induce_μB": {"Cu": 0.72, "Mn": 4.71}, "chief_couplings": [{"pair": "Cu–Mn", "distance_Å": 4.2, "neighbours": 2, "spins": "opposed", "J_meV": -46.6}, {"pair": "Cu–Mn", "distance_Å": 12.59, "neighbours": 2, "spins": "opposed", "J_meV": -0.13}, {"pair": "Cu–Cu", "distance_Å": 8.39, "neighbours": 2, "spins": "parallel", "J_meV": 4.0}]}, "ground_state": {"method": "r²SCAN+U", "program": "dft", "energy_above_hull_meV_per_atom": 17, "magnetic_order": "ferrimagnetic", "kind_of_order_is_decided_in_this_method": false}, "notes_on_the_results": {"notes": ["In this calculation it is an insulator, with a gap of 0.48 eV. That is judged on a k-mesh, between whose points so narrow a gap may close.", "All of one atom's couplings add up to: Cu +101, Mn +93.3 meV. In such a sum each counts as positive where it favours this order. The model fades them out between 7 and 14 Å, and each sum is of the faded ones, though the chief couplings are given whole. In the model, parallel spins lie 93 meV per spin above this order, with the structure held.", "In the model this order is stable against every small turn, so no spiral, canting or other order lies lower.", "In a classical Monte Carlo (UppASD) it orders at 16 K, against 375 K in mean field. Its couplings of over a twentieth of the strongest join the spins only into chains. The Monte Carlo's figure then rests on what little holds the order together, and on the shape of the sample that was simulated, so it isn't given as a value. Whether and where the real crystal orders would also depend on quantum fluctuations and on the anisotropy, which is left out. In a ferrimagnet the Curie–Weiss temperature describes only the susceptibility far above the transition, and says little about the transition itself.", "The magnons are from linear spin-wave theory without anisotropy, and some spins twist almost freely, at least in one direction, so no stiffness is given for the long waves.", "With the same couplings, quantum spins that all had one S would have mean-field and Curie–Weiss temperatures (S + 1)/S times as large as these classical ones. But the model's moments differ in size, and if the real spins do too, no such factor holds.", "The remaining notes are on the crystal's structure and ground state.", "The magnetic order is undecided, since the lowest states are too close to rank with confidence.", "The crystal has moments on Cu, which has no U, and in our tests on such compounds the gap in r²SCAN+U was typically a third of HSE06's."]}, "run_times": {"this_property": ["r²SCAN single point (64 atoms, 36 k-points, spin-polarised, light settings): 10 s on 16 vCPUs (AMD EPYC).", "r²SCAN single point with exchange couplings (64 atoms, 54 k-points, spin-polarised): 6.8 min on 32 vCPUs (AMD EPYC).", "UppASD, classical Heisenberg Monte Carlo temperature scan with the model's ground state and spin waves (2 spins and 38 couplings per cell, supercells of some thousands of spins): 21 s on 16 vCPUs (Intel Xeon).", "Together these used 3.8 vCPU-hours."]}}